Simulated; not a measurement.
{"formula": "RbP2IO8", "space_group": "C2/m", "property": "refractive index and optical absorption", "method": {"name": "r²SCAN by independent particles, moved to HSE06's gap, without excitons, local fields, phonons or spin–orbit coupling", "program": "dft", "known_error": "In our tests on 54 crystals with direct gaps over 1.2 eV, it missed the refractive index measured below the gap by 3% on average, while Abbe numbers were about a quarter too high, and absorption near the edge was often only half the measured."}, "notes": ["If p, d or f levels of I form a band edge, spin–orbit coupling mixes them, which can shrink the spread between polarisations.", "The onsets share the error of HSE06's gap. In our tests on 150 semiconductors to which it gave 1 to 4 eV, HSE06 missed the measured gap by 0.3 eV on average, and was up to about 1 eV too narrow in ionic ones.", "Coordinates of k are in the reciprocal axes of the conventional cell.", "The remaining notes are on the crystal's structure and ground state.", "The gap in r²SCAN is typically 20 to 30% too narrow, by our tests.", "With spin–orbit coupling a gap in r²SCAN is usually too narrow, so it needn't be nearer the real one than the gap without."], "caution": "Some of these results are doubtful; see the notes after them.", "structure": {"cell": {"a": 8.272, "b": 5.333, "c": 8.547, "beta": 95.64}, "sites": [["Rb", "2a", 0, 0, 0], ["P", "4i", 0.3742, 0, 0.6992], ["I", "2c", 0, 0, 0.5], ["O", "4i", 0.2488, 0, 0.5492], ["O", "4i", 0.3094, 0, 0.854], ["O", "8j", 0.0152, 0.2639, 0.3201]], "relaxed_in": "r²SCAN", "starting_structure": "a calculated one from the Alexandria database"}, "values": {"refractive_index_at_long_wavelengths": 1.89, "electronic_permittivity": 3.57, "refractive_index_at_589_nm": 1.97, "refractive_index_at_589_nm_by_polarisation": {"at 31° from a": 1.89, "along b": 1.99, "at 25° from c": 2.02}, "birefringence_at_long_wavelengths": 0.102, "birefringence_at_589_nm": 0.128, "abbe_number": 15, "onset_of_direct_absorption_at_1_per_μm_eV": 3.95, "onset_above_band_gap_eV": 0.26, "onset_of_direct_absorption_at_10_per_μm_eV": 3.95, "direct_absorption_at_589_nm_per_μm": 0, "efficiency_of_an_ideal_solar_cell_0.5_μm_thick_by_direct_absorption_percent": 0.0}, "ground_state": {"method": "r²SCAN", "program": "dft", "energy_above_hull_meV_per_atom": 32, "magnetic_order": "none"}, "notes_on_the_results": {"notes": ["Every transition is moved up by 0.74 eV, which makes the least direct gap 3.95 eV, as in HSE06. The band gap in HSE06 is 3.70 eV, and without phonons nothing is absorbed between the two.", "The transition across r²SCAN's least direct gap, at a point near k = (0.11, 0.44, 0.33), is allowed: its Kane energy 2|p|²/m is 1.36 eV, as a mean over polarisations.", "Some polarisation reaches 1 per μm at 3.95 eV, and at 4.34 eV all of them do, a spread of 0.38 eV. The first polarisation lies along b and the last at 32° from a, 90° apart.", "Up to 11 eV, the mean ε₂, smoothed by 0.1 eV, has 5 peaks, of which the lowest in energy and the most prominent are 3.8 at 4.1 eV, 4.1 at 4.5 eV, 4.6 at 5.1 eV and 2.6 at 7.4 eV.", "Spin–orbit coupling, which is left out, narrows the least direct gap by 0.34 eV, and may move the onsets by as much."]}, "run_times": {"this_property": ["HSE06 single point with band energies (12 atoms, 50 k-points, bands at 8 k-points): 14 s on 16 vCPUs (Intel Xeon).", "r²SCAN single point with independent-particle optics (12 atoms, 96 k-points, 48-point k-mesh for the optics, 82 bands, k·p interpolation between the k-points): 41 s on 4 vCPUs (Intel Xeon).", "r²SCAN single point with independent-particle optics (12 atoms, 96 k-points, 1 k-point for the optics, 21 empty bands): 9 s on 4 vCPUs (AMD EPYC).", "Together these used 7.1 vCPU-minutes."]}}